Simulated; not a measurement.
{"formula": "Sr4TlSb3O", "space_group": "I4/mcm", "property": "electric field gradients and quadrupole couplings", "method": {"name": "r²SCAN+rVV10", "program": "dft", "known_error": "In our tests on 74 crystals, 83 quadrupole couplings of various elements lay typically 10% from the measured ones, and within 25% four times in five, though small ones can be far off."}, "notes": ["The gradients are for atoms at rest. Vzz is the tensor's principal value of largest size. A coupling is the size of eQVzz/h, for the isotope's tabulated quadrupole moment Q (Stone, IAEA, INDC(NDS)-0833, 2021). A site's number counts its element's sites in the structure's order.", "Spin–orbit coupling is left out, which can move the gradients at and beside Tl and Sb. In our tests it moved some heavy elements' by next to nothing, and Bi's in Bi₂Se₃ by over half.", "We haven't compared a gradient at Tl with measurement, so the known error doesn't cover it."], "caution": "Some of these results are doubtful; see the notes after them.", "structure": {"cell": {"a": 8.377, "c": 15.695}, "sites": [["Sr", "16l", 0.1564, 0.6564, 0.1539], ["Tl", "4c", 0, 0, 0], ["Sb", "4a", 0, 0, 0.25], ["Sb", "8h", 0.3764, 0.8764, 0], ["O", "4b", 0, 0.5, 0.25]], "relaxed_in": "r²SCAN+rVV10", "starting_structure": "a guess, made by putting other elements into another crystal's structure, and relaxing or resizing it with learned potentials"}, "values": {"sites": {"Sr": {"Vzz_1e21_V_per_m2": -6.54, "asymmetry": 0.44, "isotope": "87Sr", "quadrupole_coupling_size_MHz": 48.3, "highest_NQR_line_MHz": 7.92}, "Tl": {"Vzz_1e21_V_per_m2": 22.5, "asymmetry": 0.0}, "Sb1": {"Vzz_1e21_V_per_m2": 9.96, "asymmetry": 0.0, "Vzz_axis": "along c (towards a neighbouring Tl)", "isotope": "121Sb", "quadrupole_coupling_size_MHz": 131, "highest_NQR_line_MHz": 39.2}, "Sb2": {"Vzz_1e21_V_per_m2": 38.5, "asymmetry": 0.55, "Vzz_axis": "at right angles to c (towards a neighbouring Sb)", "isotope": "121Sb", "quadrupole_coupling_size_MHz": 505, "highest_NQR_line_MHz": 144}, "O": {"Vzz_1e21_V_per_m2": -0.2, "asymmetry": 0.0, "isotope": "17O", "quadrupole_coupling_size_MHz": 0.124, "highest_NQR_line_MHz": 0.037}}}, "ground_state": {"method": "r²SCAN+rVV10", "program": "dft", "energy_above_hull_meV_per_atom": 4, "magnetic_order": "none"}, "notes_on_the_results": {"notes": ["By Löwdin's projections, Sb1's p orbital along the axis of Vzz holds 1.24 electrons, and the two across it 1.36 each on average; Sb2's p orbital along the axis of Vzz holds 0.94 electrons, and the two across it 1.34 each on average. These counts move charge from anions to cations, so they compare only between sites with like neighbours, and to about 0.03 electron. In our tests such counts followed large changes of a gradient, but not always those of about 10%.", "At Sr, Tl and O, a coarser mesh of k-points may change the gradient by up to a quarter, or by 0.04 × 10²¹ V/m² where it is small.", "The remaining notes are on the crystal's structure and ground state.", "The ground state's bands, in r²SCAN+rVV10, touch or overlap only slightly, and that functional can close a real gap.", "Spin–orbit coupling takes the ground state's density of states at the Fermi level from 0.16 to 0.08 per eV per atom."]}, "run_times": {"this_property": ["r²SCAN+rVV10 single point with electric field gradients, 2 runs (18 atoms): 31 s (200 k-points) and 32 s (392 k-points) on 16 vCPUs (Intel Xeon).", "r²SCAN+rVV10 single point (18 atoms, 200 k-points): 22 s on 16 vCPUs (Intel Xeon).", "Together these used 23 vCPU-minutes."]}}